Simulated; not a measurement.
{"formula": "Y3Ti4O12", "space_group": "Pnma", "property": "relaxed structure and formation energy", "method": {"name": "r²SCAN+U (U = 1.4 eV on Ti)", "program": "dft", "known_error": "On oxides and halides with a U in our tests, it missed measured formation enthalpies by 0.03 eV per atom and volumes by 1% on average. Its competing phases and elements may have used any of our builds. Put on one zero, their energies agreed within 0.13 meV per atom in nine of ten, but about one magnetic run in fifty ended in another state."}, "notes": ["A learned potential took the relaxation's first steps, and DFT finished it. No distortion of lower symmetry was looked for, except any that an order of spins or orbitals brings, so the crystal may be unstable against one.", "The hull is built from a list of measured and predicted phases of these elements, in the same method. Most of those were relaxed by a learned potential and then loosely by DFT, which in a few left the potential's cell as it was.", "The energies of the metals with a U, and of O₂, F₂ and Cl₂, each have a shift that is fitted to measured formation enthalpies.", "A label such as Y1 counts that element's sites, in the structure's order.", "The formation energy is relative to hcp Y (ferromagnetic in r²SCAN, unlike the real metal; the moments lower that metal by about 40 meV per Y atom), Ti's fitted energy and O₂'s fitted energy.", "Our list of phases has no other structure of this formula, so none was compared.", "In our tests on six oxides and oxyhalides of Ti or V with one d electron, the gap in r²SCAN with a U was 0.1 to 0.7 eV too narrow in three, but about 0.8 too wide in the three whose measured gaps are only 0.1 to 0.2 eV.", "r²SCAN+U can choose the wrong magnetic order, or give one to a crystal that really has none.", "A U can give moments to a compound with one d electron that really has none, as it does the metal SrVO₃, and VO₂, whose ions really pair."], "caution": "Some of these results are doubtful; see the notes after them.", "values": {"formation_energy_eV_per_atom": -3.613, "energy_above_hull_meV_per_atom": 0, "band_gap_eV": 0.93, "gap_is_direct": false, "least_direct_gap_eV": 0.96, "density_g_per_cm3": 4.95, "volume_Å3_per_atom": 11.48, "magnetic_order": "antiferromagnetic", "kind_of_order_is_decided_in_this_method": false, "net_moment_μB_per_formula_unit": 0.0, "dimensions_of_bonding": 3, "is_polar": false, "nearest_neighbours_Å": {"Ti–O": 1.82, "Y–O": 2.22}, "neighbours": {"Y1 and Y3": "8 O at 2.24 to 2.62 Å [more O from 3.12 Å]", "Y2": "8 O at 2.22 to 2.45 Å [1 more O at 3.17 Å]", "Ti1": "6 O at 1.90 to 2.15 Å [TiO₆ octahedron, uneven bonds, angles 82 to 100°]", "Ti2": "6 O (5 at 1.82 to 2.01 and 1 at 2.35 Å) [TiO₆ octahedron, uneven bonds, angles 79 to 105°]", "O1, O2 and O7": "2 Ti at 1.91 to 2.05 Å and 2 Y at 2.22 to 2.45 Å", "O3 and O4": "2 Ti at 1.90 to 1.91 Å (137 to 151° apart) and 1 Y at 2.29 to 2.34 Å", "O5": "2 Ti at 1.94 and 1.99 Å (88° apart) and 2 Y at 2.35 and 2.45 Å", "O6": "2 Ti at 1.82 and 2.15 Å (140° apart) and 2 Y at 2.44 and 2.48 Å", "O8": "2 Ti at 1.98 and 2.35 Å and 3 Y (1 at 2.31, 1 at 2.41 and 1 at 2.62 Å)"}, "shortest_distances_of_other_pairs_Å": {"Ti–Ti": 2.74, "Y–Ti": 3.15, "Y–Y": 3.66}, "lowest_mixture_of_other_formulas": [{"formula": "Y2Ti2O7", "space_group": "Fd-3m", "share_of_atoms": 0.868, "formation_energy_eV_per_atom": -3.677, "structure_is_from": "the Materials Project"}, {"formula": "Ti2O3", "space_group": "Immm", "share_of_atoms": 0.132, "formation_energy_eV_per_atom": -3.146, "structure_is_from": "OQMD"}], "energy_above_that_mixture_meV_per_atom": -6}, "structure": {"cell": {"a": 22.132, "b": 7.454, "c": 5.289}, "sites": [["Y", "4c", 0.0265, 0.25, 0.0476], ["Y", "4c", 0.1713, 0.25, 0.5851], ["Y", "4c", 0.292, 0.25, 0.0592], ["Ti", "8d", 0.0605, 0.5132, 0.5516], ["Ti", "8d", 0.1759, 0.5021, 0.0653], ["O", "4c", 0.0716, 0.25, 0.4525], ["O", "4c", 0.1945, 0.25, 0.1767], ["O", "4c", 0.3178, 0.25, 0.4791], ["O", "4c", 0.4425, 0.25, 0.1839], ["O", "8d", 0.0129, 0.5449, 0.2461], ["O", "8d", 0.1115, 0.07, 0.877], ["O", "8d", 0.1448, 0.5406, 0.3983], ["O", "8d", 0.2344, 0.0511, 0.7913]], "relaxed_in": "r²SCAN+U (U = 1.4 eV on Ti)", "before_relaxation": {"source": "a guess, made by putting other elements into another crystal's structure, and relaxing or resizing it with learned potentials", "space_group": "Pnma", "cell": {"a": 22.077, "b": 7.488, "c": 5.247}, "sites": [["Y", "4c", 0.028, 0.25, 0.0457], ["Y", "4c", 0.1717, 0.25, 0.5785], ["Y", "4c", 0.293, 0.25, 0.0511], ["Ti", "8d", 0.0636, 0.5144, 0.5523], ["Ti", "8d", 0.1788, 0.5026, 0.059], ["O", "4c", 0.0718, 0.25, 0.4474], ["O", "4c", 0.1956, 0.25, 0.1678], ["O", "4c", 0.3168, 0.25, 0.4753], ["O", "4c", 0.4411, 0.25, 0.1812], ["O", "8d", 0.0117, 0.5424, 0.2564], ["O", "8d", 0.1112, 0.0698, 0.8698], ["O", "8d", 0.1436, 0.5403, 0.3927], ["O", "8d", 0.2358, 0.0506, 0.777]]}}, "notes_on_the_results": {"notes": ["The lowest orders that were compared lie within 1 meV per magnetic atom of each other, so in this method the crystal would order only below about 10 K, if at all, unless other pairs of spins couple more strongly.", "Through its 8 O, Y1 shares edges with 3 Y and 6 Ti, and corners with 1 Y and 4 Ti. Through its 8 O, Y2 shares faces with 2 Ti, edges with 4 Y and 4 Ti, and corners with 2 Y and 2 Ti. Through its 8 O, Y3 shares faces with 2 Ti, edges with 3 Y and 4 Ti, and corners with 5 Y and 2 Ti. Through its 6 O, Ti1 shares a face with 1 Y, edges with 3 Y and 1 Ti, and corners with 2 Y and 4 Ti (Ti–O–Ti 133 to 147°). Through its 6 O, Ti2 shares a face with 1 Y, edges with 4 Y, and corners with 2 Y and 6 Ti (Ti–O–Ti 133 to 153°).", "The relaxed crystal is itself among the listed phases, one built by analogy with a form of Nd₃Ti₄O₁₂.", "The magnetic order is undecided, since the lowest states are too close to rank with confidence.", "The gap depends on the order: in r²SCAN+U and on the same k-points, another state, with a net moment of 0.5 μB per formula unit, has a gap that is 0.07 eV narrower.", "Occupations of the d shells' natural orbitals, out of 1 for each spin, with U = 1.4 eV on Ti: Ti1, majority 0.56, 0.28, 0.25, 0.15, 0.13 and minority 0.26, 0.24, 0.14, 0.13, 0.11; Ti2, majority 0.29, 0.28, 0.20, 0.18, 0.16 and minority 0.29, 0.28, 0.19, 0.17, 0.16.", "The band gap is indirect, from a point near k = (0, 0.4, 0.38) to Γ. The least direct gap lies at Γ. Here k is in the reciprocal axes of the conventional cell."]}, "run_times": {"relaxation_and_ground_state": ["The learned potential PET-MAD, first guess at the structure, which DFT may not use (76 atoms): 13 s on 4 vCPUs (Intel Xeon).", "r²SCAN+U single point, 14 runs: from 19 s (76 atoms, 15 k-points, spin-polarised) to 3.8 min (152 atoms, 8 k-points, spin-polarised, light settings) on 16 vCPUs, summing to 17 min.", "r²SCAN+U search for the lowest filling of the orbitals (76 atoms, 6 k-points, spin-polarised, light settings): 18 min on 16 vCPUs (Intel Xeon).", "r²SCAN+U relaxation (76 atoms, 48 k-points, spin-polarised, 9 steps): 15 min on 16 vCPUs (Intel Xeon).", "r²SCAN+U single point, 22 runs (spin-polarised, light settings): from 76 s (76 atoms, 16 k-points) to 9.2 min (152 atoms, 8 k-points) on 16 vCPUs, summing to 73 min.", "r²SCAN+U single point with band energies, 2 runs (76 atoms, 48 k-points, spin-polarised): 67 s (bands at 20 k-points) and 3.1 min (bands at 69 k-points) on 16 vCPUs.", "Together these used 34 vCPU-hours."]}}